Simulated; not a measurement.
{"formula": "Na2PuGeS4", "space_group": "P2/m", "property": "relaxed structure and formation energy", "method": {"name": "r²SCAN", "program": "dft", "known_error": "On compounds of Pa to Cm in our tests, with or without rVV10, it missed over 50 measured formation enthalpies by 0.07 to 0.08 eV per atom and 147 volumes by 2.2% on average."}, "notes": ["A learned potential took the relaxation's first steps, and DFT finished it. No distortion of lower symmetry was looked for, except any that an order of spins or orbitals brings, so the crystal may be unstable against one.", "The values with spin–orbit coupling rest on a further run, with no atom moved and the spins started along c. All the others leave it out. With Pa to Cm we haven't tested the coupling's effect on the formation energy against measurement, and it can differ much between functionals and between programs.", "The hull is built from a list of measured and predicted phases of these elements, in the same method. Most of those were relaxed by a learned potential and then loosely by DFT, which in a few left the potential's cell as it was.", "In our tests the cohesive energies of Th to Cm missed by up to 1 eV per atom.", "The density takes Pu's mass number as 244.", "A label such as Na1 counts that element's sites, in the structure's order.", "Our list of phases has no other structure of this formula, so none was compared.", "A partly filled 5f shell has several states in r²SCAN, and a calculation can end in one that is up to 0.1 eV per atom above the lowest, with another gap and another ranking of the magnetic orders.", "The moments on plutonium are the spins alone, without the orbital moment, which opposes the spin and is usually as large or larger. The real moments on plutonium, and their order, may be quite different, or they may vanish. With five 5f electrons plutonium's real moment is about 1 μB at most, and with six it is zero, so a larger spin here doesn't mean a larger real moment.", "Plutonium has no stable isotope, so this crystal is radioactive.", "r²SCAN can choose the wrong magnetic order, or give one to a crystal that really has none."], "values": {"formation_energy_eV_per_atom": -1.296, "energy_above_hull_meV_per_atom": 101, "cohesive_energy_eV_per_atom": 3.93, "band_gap_eV": 0.45, "gap_is_direct": false, "least_direct_gap_eV": 0.47, "density_g_per_cm3": 4.58, "volume_Å3_per_atom": 22.23, "magnetic_order": "antiferromagnetic", "kind_of_order_is_decided_in_this_method": true, "net_moment_μB_per_formula_unit": 0.0, "formation_energy_with_spin_orbit_eV_per_atom": -1.304, "band_gap_with_spin_orbit_eV": 0.46, "dimensions_of_bonding": 3, "is_polar": false, "nearest_neighbours_Å": {"Pu–S": 2.66, "Ge–S": 2.7, "Na–S": 2.9}, "neighbours": {"Na1": "6 S (2 at 2.90 and 4 at 2.92 Å) [NaS₆ octahedron, angles 85 to 95°]", "Na2": "6 S (4 at 2.92 and 2 at 2.94 Å) [NaS₆ octahedron, angles 86 to 94°]", "Pu": "6 S (2 at 2.66 and 4 at 2.73 Å) [PuS₆ octahedron, angles 86 to 94°]", "Ge": "6 S (2 at 2.70 and 4 at 2.73 Å) [GeS₆ octahedron, angles 85 to 95°]", "S1": "1 Ge at 2.70 Å, 2 Pu at 2.73 Å and 3 Na (1 at 2.90 and 2 at 2.92 Å)", "S2": "1 Pu at 2.66 Å, 2 Ge at 2.73 Å and 3 Na (2 at 2.92 and 1 at 2.94 Å)"}, "shortest_distances_of_other_pairs_Å": {"Na–Na": 3.97, "Pu–Ge": 3.97, "Na–Pu": 3.97, "Na–Ge": 3.97, "Pu–Pu": 3.98, "Ge–Ge": 3.98}, "lowest_mixture_of_other_formulas": [{"formula": "Na4Ge2S5", "space_group": "P-1", "share_of_atoms": 0.55, "formation_energy_eV_per_atom": -1.043, "structure_is_by_analogy": true}, {"formula": "NaPu5S8", "space_group": "I-4", "share_of_atoms": 0.35, "formation_energy_eV_per_atom": -2.113, "structure_is_by_analogy": true}, {"formula": "NaGeS2", "space_group": "P-1", "share_of_atoms": 0.1, "formation_energy_eV_per_atom": -0.836, "structure_is_by_analogy": true}], "energy_above_that_mixture_meV_per_atom": 101}, "structure": {"cell": {"a": 6.868, "b": 3.979, "c": 6.879, "beta": 108.92}, "sites": [["Na", "1a", 0, 0, 0], ["Na", "1e", 0.5, 0.5, 0], ["Pu", "1f", 0, 0.5, 0.5], ["Ge", "1g", 0.5, 0, 0.5], ["S", "2m", 0.2421, 0, 0.7248], ["S", "2n", 0.2547, 0.5, 0.2797]], "relaxed_in": "r²SCAN", "before_relaxation": {"source": "a calculated one from the Alexandria database", "space_group": "P2/m", "cell": {"a": 6.905, "b": 3.974, "c": 6.915, "beta": 108.91}, "sites": [["Na", "1a", 0, 0, 0], ["Na", "1e", 0.5, 0.5, 0], ["Pu", "1f", 0, 0.5, 0.5], ["Ge", "1g", 0.5, 0, 0.5], ["S", "2m", 0.2401, 0, 0.7212], ["S", "2n", 0.2544, 0.5, 0.282]]}}, "notes_on_the_results": {"notes": ["Through its 6 S, Na1 shares edges with 6 Na, 4 Pu and 2 Ge, and corners with 6 Ge. Through its 6 S, Na2 shares edges with 6 Na, 2 Pu and 4 Ge, and corners with 6 Pu. Through its 6 S, Pu shares edges with 6 Na, 2 Pu and 4 Ge, and corners with 6 Na. Through its 6 S, Ge shares edges with 6 Na, 4 Pu and 2 Ge, and corners with 6 Na.", "The formation energy is relative to bcc Na, distorted δ-Pu (not its usual form, antiferromagnetic in r²SCAN, unlike the real metal), diamond Ge and orthorhombic S₈.", "Its gap is called direct or indirect in the zone of the magnetic cell, which is twice as large as the crystal's primitive cell and folds its bands. r²SCAN puts the filled 5f levels of plutonium too high and the empty ones too low, so the real gap may be much wider than r²SCAN's.", "Spin–orbit coupling changes the gap by at most a third, and on average narrows the direct gaps by under a third of the least one, so the bands are taken not to be inverted by it.", "A run with spin–orbit coupling can settle in several states, so it was started both afresh and from the saved density of a run without the coupling. The start from the density gives the values with the coupling, since it ended 27 meV per Pu atom below the fresh start, which had a gap of 0.40 eV. These starts can't rule out a still lower state. Each run that read the density was on the DFT code, and its time includes a repeat of the run that saved it."]}, "run_times": {"relaxation_and_ground_state": ["The learned potential PET-OMat, first guess at the structure, which DFT may not use (8 atoms): 11 s on 4 vCPUs (AMD EPYC).", "r²SCAN single point, 7 runs (8 atoms, spin-polarised): from 28 s (54 k-points) to 58 s (120 k-points, light settings) on 4 vCPUs (Intel Xeon), summing to 5.9 min.", "r²SCAN single point, 8 runs (spin-polarised): from 8 s (16 atoms, 60 k-points, light settings) to 42 s (8 atoms, 256 k-points) on 16 vCPUs, summing to 2.6 min.", "r²SCAN relaxation, 5 runs (spin-polarised): from 41 s (8 atoms, 120 k-points, 4 steps) to 1.8 min (16 atoms, 120 k-points, 4 steps) on 16 vCPUs (Intel Xeon), summing to 5.5 min.", "r²SCAN single point with band energies, 4 runs (16 atoms, spin-polarised): from 26 s (48 k-points, bands at 11 k-points) to 63 s (120 k-points, bands at 117 k-points) on 16 vCPUs (Intel Xeon), summing to 3.0 min.", "r²SCAN+SOC single point with band energies, 4 runs (16 atoms, 48 k-points): from 3.0 min (bands at 11 k-points) to 26 min (with a search for the band edges over many further k-points) on 16 vCPUs (Intel Xeon), summing to 56 min.", "Together these used 18 vCPU-hours."]}}